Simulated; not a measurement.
{"formula": "Cs2TlUBr6", "space_group": "Pmmn", "property": "magnetic ordering temperature, exchange couplings and magnons", "method": {"name": "r²SCAN+U (U = 1 eV on uranium) fit to collinear orders' energies, with a classical Monte Carlo", "program": "The DFT code and UppASD 6.0.2", "known_error": "Our tests had too few crystals with such spins to give its error."}, "notes": ["These values belong to the calculated collinear order, which may well not be the real one, and another order would have others.", "The couplings are from the energies of collinear orders, with the relaxed crystal held. 13 runs were made, in cells of up to 40 atoms. The k-meshes have 8 to 18 points.", "The Curie–Weiss temperature is much rougher than an ordering temperature, and can have the wrong sign where couplings compete.", "With the same couplings, quantum spins S would have mean-field and Curie–Weiss temperatures (S + 1)/S times as large as these classical ones.", "With a U the couplings and magnons may still be too strong. Classical spins order too low, which can hide that in the temperature.", "The remaining notes are on the crystal's structure and ground state.", "The ground state's moments on uranium are the spins alone, without the orbital moments that spin–orbit coupling brings. The real moments on uranium, and their order, may be quite different, or they may vanish.", "In our tests on UO₂, CeO₂ and CeF₃, the gap in r²SCAN+U was about 1 to 3 eV too narrow (against the measured gaps in Chen and Kaltsoyannis, J. Phys. Chem. C 126, 11426, 2022; Lukens et al., Chemical Science, 2023; and Itoh et al., Journal of Luminescence, 2009).", "With spin–orbit coupling a gap in r²SCAN+U is usually too narrow, so it needn't be nearer the real one than the gap without.", "r²SCAN+U can choose the wrong magnetic order, or give one to a crystal that really has none."], "caution": "Some of these results are doubtful; see the notes after them.", "values": {"curie_temperature_K": null}, "structure": {"origin_choice": 2, "cell": {"a": 8.252, "b": 12.093, "c": 9.14}, "sites": [["Cs", "4e", 0.25, 0.0321, 0.1944], ["Tl", "2a", 0.25, 0.25, 0.7082], ["U", "2b", 0.25, 0.75, 0.7867], ["Br", "4e", 0.25, 0.5095, 0.7943], ["Br", "4f", 0.0125, 0.25, 0.423], ["Br", "4f", 0.5069, 0.25, 0.98]], "relaxed_in": "r²SCAN+U (U = 1 eV on uranium)", "starting_structure": "a calculated one from the Alexandria database"}, "ground_state": {"method": "r²SCAN+U", "program": "dft", "energy_above_hull_meV_per_atom": 34, "magnetic_order": "ferromagnetic", "kind_of_order_is_decided_in_this_method": false}, "notes_on_the_results": {"notes": ["The fit is too poor for any of the figures below to be given as a value. Such a misfit comes from couplings of more than two spins, from orbitals that are filled differently in different orders, or from longer couplings than could be fitted.", "They are fitted to E = −Σ J e·e over pairs of unit vectors, so a positive J favours parallel spins. There are 4 couplings, out to 9.1 Å, which take in those of longer bonds. Of the couplings, 3 are too small to tell from none, and taken as none. The fit misses the energies by 0.04 meV per spin, where those energies span 0.12 meV per spin. The spins are U 3.0 μB, by the orders' net moments. Spin–orbit coupling is left out, and the functional describes the f moments of U badly, so what follows may be far from the truth.", "The chief couplings in meV, each with the first atom's number of such neighbours: U–U +0.01 (4 at 8.29 Å).", "All of one atom's couplings add up to: U +0.05 meV.", "In the model this order is stable against every small turn, so no spiral, canting or other order lies lower.", "In a classical Monte Carlo (UppASD) it orders at 0.09 K, against 0.20 K in mean field. In one direction its order has next to no stiffness, since its layers or chains are hardly coupled or since couplings cancel, and a lone layer or chain of such spins never quite orders. So the Monte Carlo's figure is only an estimate: the temperature at which the order spreads across the finite sample that was simulated, or across one of its layers. Whether and where the real crystal orders would depend on its anisotropy and on quantum fluctuations, which are left out. The Curie–Weiss temperature is +0.20 K for these classical spins.", "Magnons, by UppASD's linear spin-wave theory without anisotropy: their band is 0.07 meV wide, and the long waves depend too much on distant couplings to be settled.", "The remaining notes are on the crystal's structure and ground state.", "The magnetic order is undecided, since the lowest states are too close to rank with confidence. The spins lie 8.3 Å or more apart and hardly couple, so they would be paramagnetic at all but the lowest temperatures.", "The gap depends on the order: in r²SCAN+U and on the same k-points, another state, with opposed spins and no net moment, has a gap that is 0.08 eV wider."]}, "run_times": {"this_property": ["r²SCAN+U single point, 2 runs (20 atoms, 18 k-points, spin-polarised): 3.2 to 3.7 min each on 4 vCPUs (Intel Xeon).", "r²SCAN+U single point, 11 runs (40 atoms, spin-polarised): from 22 s (9 k-points) to 2.0 min (8 k-points) on 16 vCPUs, summing to 8.4 min.", "UppASD, classical Heisenberg Monte Carlo temperature scan with the model's ground state and spin waves (2 spins and 4 couplings per cell, supercells of some thousands of spins): 18 s on 16 vCPUs (Intel Xeon).", "Together these used 2.8 vCPU-hours."]}}